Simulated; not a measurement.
{"formula": "Ba7Bi4O", "space_group": "C2/m", "property": "infrared spectrum", "method": {"name": "r²SCAN+rVV10, from the harmonic vibrations at Γ and the Born charges, with the response to a field in r²SCAN", "program": "dft", "known_error": "In our tests of r²SCAN on 200 measured infrared and Raman lines of 41 crystals, half of the frequencies were within 1.6% and nine in ten within 7%, soft ones worst, but no intensity was compared with a measurement."}, "notes": ["By symmetry, the optical modes are 10Ag + 5Bg, seen in Raman spectra alone; and 6Au + 12Bu, seen in infrared spectra alone.", "Only a few kinds of bond are examined in naming a mode's motion, so it may also stretch others.", "The lines are at their harmonic, transverse frequencies, and a negative one is imaginary. Stability away from Γ wasn't calculated. Intensities are areas, averaged over directions and for a mole of the formula as it's written. A relative one has the largest as 100, and is null where symmetry forbids the line. Brackets give the direction of the field that is absorbed. Only the main shares of the kinetic energy are given.", "The values leave out spin–orbit coupling.", "The remaining notes are on the crystal's structure and ground state.", "Without spin–orbit coupling, the gap in r²SCAN+rVV10 of a compound of Pb, Bi or Po can be far wider than the real one, as it is in PbTe and Bi₂Te₃.", "With spin–orbit coupling a gap in r²SCAN+rVV10 is usually too narrow, so it needn't be nearer the real one than the gap without."], "caution": "Some of these results are doubtful; see the notes after them.", "values": {"infrared_active_lines": 18, "strongest_line_cm-1": null, "as_calculated_for_the_unstable_structure": {"strongest_line_cm-1": 402, "its_intensity_km_per_mol": 1775, "total_intensity_km_per_mol": 3549, "highest_polar_longitudinal_frequency_cm-1": 429, "lines": [{"frequency_cm-1": -119, "symmetry": "Au (∥ b)", "relative_intensity": 30, "raman_active": false, "kinetic_energy": "O 80%, Ba 20%"}, {"frequency_cm-1": 36, "symmetry": "Ag", "relative_intensity": null, "raman_active": true, "kinetic_energy": "Ba 53%, Bi 47%"}, {"frequency_cm-1": 37, "symmetry": "Au (∥ b)", "relative_intensity": 0, "raman_active": false, "kinetic_energy": "Bi 53%, Ba 46%"}, {"frequency_cm-1": 40, "symmetry": "Bu (⊥ b)", "relative_intensity": 0, "raman_active": false, "kinetic_energy": "Ba 80%, Bi 19%"}, {"frequency_cm-1": 40, "symmetry": "Bg", "relative_intensity": null, "raman_active": true, "kinetic_energy": "Bi 67%, Ba 33%"}, {"frequency_cm-1": 47, "symmetry": "Bu (⊥ b)", "relative_intensity": 0, "raman_active": false, "kinetic_energy": "Ba 54%, Bi 45%"}, {"frequency_cm-1": 49, "symmetry": "Ag", "relative_intensity": null, "raman_active": true, "kinetic_energy": "Bi 68%, Ba 32%"}, {"frequency_cm-1": 49, "symmetry": "Bg", "relative_intensity": null, "raman_active": true, "kinetic_energy": "Bi 64%, Ba 36%"}, {"frequency_cm-1": 55, "symmetry": "Bu (⊥ b)", "relative_intensity": 0, "raman_active": false, "kinetic_energy": "Ba 66%, Bi 33%"}, {"frequency_cm-1": 56, "symmetry": "Ag", "relative_intensity": null, "raman_active": true, "kinetic_energy": "Ba 59%, Bi 41%"}, {"frequency_cm-1": 58, "symmetry": "Au (∥ b)", "relative_intensity": 0, "raman_active": false, "kinetic_energy": "Ba 70%, Bi 23%"}, {"frequency_cm-1": 60, "symmetry": "Bu (⊥ b)", "relative_intensity": 8, "raman_active": false, "kinetic_energy": "Ba 65%, Bi 35%"}, {"frequency_cm-1": 64, "symmetry": "Ag", "relative_intensity": null, "raman_active": true, "kinetic_energy": "Ba 56%, Bi 44%"}, {"frequency_cm-1": 69, "symmetry": "Bu (⊥ b)", "relative_intensity": 2, "raman_active": false, "kinetic_energy": "Ba 58%, Bi 41%"}, {"frequency_cm-1": 71, "symmetry": "Ag", "relative_intensity": null, "raman_active": true, "kinetic_energy": "Ba 61%, Bi 39%"}, {"frequency_cm-1": 73, "symmetry": "Ag", "relative_intensity": null, "raman_active": true, "kinetic_energy": "Bi 67%, Ba 33%"}, {"frequency_cm-1": 74, "symmetry": "Bg", "relative_intensity": null, "raman_active": true, "kinetic_energy": "Ba 95%"}, {"frequency_cm-1": 76, "symmetry": "Bu (⊥ b)", "relative_intensity": 8, "raman_active": false, "kinetic_energy": "Ba 67%, Bi 31%"}, {"frequency_cm-1": 81, "symmetry": "Ag", "relative_intensity": null, "raman_active": true, "kinetic_energy": "Ba 64%, Bi 36%"}, {"frequency_cm-1": 90, "symmetry": "Bu (⊥ b)", "relative_intensity": 0, "raman_active": false, "kinetic_energy": "Ba 58%, Bi 41%"}, {"frequency_cm-1": 91, "symmetry": "Au (∥ b)", "relative_intensity": 11, "raman_active": false, "kinetic_energy": "Ba 59%, Bi 41%"}, {"frequency_cm-1": 92, "symmetry": "Bu (⊥ b)", "relative_intensity": 8, "raman_active": false, "kinetic_energy": "Ba 74%, Bi 26%"}, {"frequency_cm-1": 96, "symmetry": "Ag", "relative_intensity": null, "raman_active": true, "kinetic_energy": "Ba 77%, Bi 23%"}, {"frequency_cm-1": 96, "symmetry": "Bu (⊥ b)", "relative_intensity": 4, "raman_active": false, "kinetic_energy": "Ba 91%"}, {"frequency_cm-1": 96, "symmetry": "Au (∥ b)", "relative_intensity": 2, "raman_active": false, "kinetic_energy": "Ba 64%, Bi 36%"}, {"frequency_cm-1": 97, "symmetry": "Bg", "relative_intensity": null, "raman_active": true, "kinetic_energy": "Ba 63%, Bi 37%"}, {"frequency_cm-1": 101, "symmetry": "Bg", "relative_intensity": null, "raman_active": true, "kinetic_energy": "Ba 74%, Bi 26%"}, {"frequency_cm-1": 104, "symmetry": "Bu (⊥ b)", "relative_intensity": 9, "raman_active": false, "kinetic_energy": "Ba 70%, Bi 29%"}, {"frequency_cm-1": 106, "symmetry": "Au (∥ b)", "relative_intensity": 7, "raman_active": false, "kinetic_energy": "Ba 88%"}, {"frequency_cm-1": 109, "symmetry": "Ag", "relative_intensity": null, "raman_active": true, "kinetic_energy": "Ba 67%, Bi 33%"}, {"frequency_cm-1": 125, "symmetry": "Ag", "relative_intensity": null, "raman_active": true, "kinetic_energy": "Ba 98%"}, {"frequency_cm-1": 190, "symmetry": "Bu (⊥ b)", "relative_intensity": 8, "raman_active": false, "kinetic_energy": "O 91%"}, {"frequency_cm-1": 402, "symmetry": "Bu (⊥ b)", "relative_intensity": 100, "raman_active": false, "kinetic_energy": "O 96%", "motion": "stretches Ba–O"}]}}, "structure": {"cell": {"a": 18.306, "b": 5.809, "c": 12.492, "beta": 127.83}, "sites": [["Ba", "2a", 0, 0, 0], ["Ba", "4i", 0.1411, 0, 0.5367], ["Ba", "4i", 0.2907, 0, 0.1395], ["Ba", "4i", 0.4318, 0, 0.7636], ["Bi", "4i", 0.0806, 0, 0.7864], ["Bi", "4i", 0.2215, 0, 0.3361], ["O", "2b", 0, 0.5, 0]], "relaxed_in": "r²SCAN+rVV10", "starting_structure": "a calculated one from the Alexandria database"}, "ground_state": {"method": "r²SCAN+rVV10", "program": "dft", "energy_above_hull_meV_per_atom": 110, "magnetic_order": "none"}, "notes_on_the_results": {"notes": ["No line or strength counts as a value, since the structure is unstable.", "The Born charges, as means over directions and each element's atoms, are 2.17 for Ba, −3.01 for Bi and −3.15 for O. A line's dipole needn't follow from the mean Born charges, since their principal values run from 1.50 to 3.29 for Ba and from −5.25 to −1.33 for O.", "An imaginary frequency means that in r²SCAN+rVV10 the crystal would distort along that vibration. Moving the atoms along the vibration at 119i cm⁻¹ would lower the space group to C2."]}, "run_times": {"this_property": ["r²SCAN+rVV10 finite-difference Γ-point phonons with their ground state (12 atoms, 48 k-points): 3.3 min on 16 vCPUs (AMD EPYC).", "r²SCAN DFPT permittivity and Born charges with their ground state (12 atoms, 48 k-points, further k-points of its own for the field's response): 2.3 min on 16 vCPUs (AMD EPYC).", "Together these used 90 vCPU-minutes."]}}